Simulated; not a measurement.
{"formula": "C4H8MnN2O6", "space_group": "C2/c", "property": "band gap and magnetic moments under pressure", "method": {"name": "r²SCAN+U+rVV10 (U = 1.7 eV on Mn), from cells of slightly less and more volume with the shape and atoms relaxed, at 0 K", "program": "dft", "known_error": "In our tests of r²SCAN on nine mostly stiff crystals without moments, the gap's dE/d ln V was on average 1.0 eV from the measured one and its dE/dP 7 meV per GPa, though a soft crystal's error per GPa can be many times that, and those tests say nothing of a magnet's slopes."}, "notes": ["The remaining notes are on the crystal's structure and ground state.", "In our tests on oxides of divalent Mn or Ni, the gap in r²SCAN with a U was mostly too narrow, by up to 1.8 eV.", "r²SCAN+U+rVV10 can choose the wrong magnetic order, or give one to a crystal that really has none."], "caution": "Some of these results are doubtful; see the notes after them.", "structure": {"cell": {"a": 12.72, "b": 8.755, "c": 8.089, "beta": 115}, "sites": [["N", "8f", 0.0704, 0.2085, 0.3978], ["H", "4e", 0, 0.4031, 0.25], ["H", "4e", 0, 0.6897, 0.25], ["H", "8f", 0.076, 0.0917, 0.3972], ["H", "8f", 0.1215, 0.2693, 0.512], ["H", "8f", 0.2476, 0.0671, 0.6738], ["Mn", "4c", 0.25, 0.25, 0], ["C", "4e", 0, 0.279, 0.25], ["C", "4e", 0, 0.8156, 0.25], ["C", "8f", 0.2092, 0.4928, 0.7062], ["O", "8f", 0.09, 0.1176, 0.86], ["O", "8f", 0.1639, 0.4461, 0.0517], ["O", "8f", 0.2078, 0.3513, 0.7343]], "relaxed_in": "r²SCAN+U+rVV10 (U = 1.7 eV on Mn)", "starting_structure": "a measured one from the Crystallography Open Database"}, "values": {"gap_slope_with_pressure_meV_per_GPa": -22.1, "gap_slope_with_log_volume_eV": 0.35, "least_direct_gap_slope_with_log_volume_eV": null, "log_moment_slope_with_log_volume": 0.01, "hydrostatic_bulk_modulus_GPa": 16.0}, "ground_state": {"method": "r²SCAN+U+rVV10", "program": "dft", "energy_above_hull_meV_per_atom": 125, "band_gap_eV": 3.61, "magnetic_order": "antiferromagnetic"}, "notes_on_the_results": {"notes": ["With 2% less and more volume (steps of 0.02 in ln V), and the shape and atoms relaxed, in the same magnetic order, the pressure changes by +0.35 and −0.29 GPa, which is a bulk modulus of 16.0 GPa. Each 1% of volume changes a by 0.82%, b by 0.00% and c by 0.54%, and the angles too.", "The r²SCAN+U+rVV10 gap changes by −6 meV when squeezed and by +8 meV when stretched, so dE/d ln V is 0.35 eV and dE/dP is −22.1 meV per GPa.", "The least direct gap changes by −11 meV when squeezed and by +2 meV when stretched. Those make no single slope. The squeezed side alone gives a dE/d ln V of 0.56 eV and the stretched side 0.09, and neither counts as a result.", "The integral of the spin density's size, which is 0.24 μB per atom, changes by −0.02% when squeezed and by +0.02% when stretched, so d ln m/d ln V is 0.01.", "A slope of under 1 eV in the volume is within the method's error, so even its sign is unsure.", "The remaining notes are on the crystal's structure and ground state.", "Its volume ends 6% smaller than in the measured structure from which it began.", "In rougher runs, whose k-points may differ, another magnetic order lies only 2.1 meV per Mn above the one that is given, and has a gap in r²SCAN+U+rVV10 that is about 0.3 eV narrower."]}, "run_times": {"this_property": ["r²SCAN+U+rVV10 relaxation in a fixed cell, 7 runs (42 atoms, 105 k-points, spin-polarised): from 63 s (4 steps) to 2.0 min (7 steps) on 16 vCPUs (AMD EPYC), summing to 11 min.", "r²SCAN+U+rVV10 single point with band energies, 3 runs (42 atoms, 105 k-points, bands at 53 k-points, spin-polarised): 39 to 48 s each on 16 vCPUs (AMD EPYC), summing to 2.2 min.", "Together these used 3.5 vCPU-hours."]}}